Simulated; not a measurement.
{"formula": "BN", "space_group": "P6_3/mmc", "property": "point defect", "of": {"defect": "Mn on B's site"}, "method": {"name": "r²SCAN+rVV10 supercell at one k-point, searched from several starting structures in PBEsol, corrected for its size, and set against HSE06's band edges, with the energies of the states that are stable or nearly so from a larger supercell of 200 atoms", "program": "VASP 6.6.1, with our DFT code for the band edges and the permittivity, and pydefect 0.10.1 for the correction", "known_error": "Twenty-nine levels of Ti to Cu, nearly all in tetrahedral semiconductors, were 0.2 eV from measured ones on average, but both in gaps of over 3.5 eV were 0.8 too high; formation energies were 0.5 eV off for Schottky and Frenkel pairs, nearly all in halides, and a like calculation of neutral oxygen vacancies was 0.8 eV off; those tests had no larger supercell. This method failed a later check on 3d metals on a host atom's site, though it would have passed without the cases in Ge. It missed 8 of 35 measured levels, and we allowed at most a fifth. With each missed one put at a band edge, it was off by 19% of the gap on average, and a guess of mid-gap by 23%. That leaves out 10 more, which it hadn't been run for. Of the 19 in hosts other than Ge it missed 1, and was off by 10%, against that guess's 24%."}, "notes": ["Charges from +4 to −4 were calculated, in a supercell of 96 atoms whose images lie 9.9 Å apart. There, at one mean-value k-point, away from Γ, VASP relaxed 48 defect structures with PBEsol, and then, with r²SCAN+rVV10, the best at each charge that the defect held. A relaxation stops, often at its first step in the second functional, once it is predicted to gain under 4 meV more in the first or 8 meV in the second, and that gain is counted. One that runs out of steps may have up to 50 meV left. The size correction (after Kumagai and Oba) uses a static permittivity of 3.2 to 6.3 by axis.", "The remaining notes are on the crystal's structure and ground state.", "The gap in r²SCAN+rVV10 is typically 20 to 30% too narrow, by our tests."], "caution": "Some of these results are doubtful; see the notes after them.", "structure": {"cell": {"a": 2.501, "c": 6.526}, "sites": [["B", "2c", "1/3", "2/3", 0.25], ["N", "2d", "1/3", "2/3", 0.75]], "relaxed_in": "r²SCAN+rVV10", "starting_structure": "a measured one from the Crystallography Open Database"}, "values": {"host_band_gap_eV": 5.52, "stable_charges": [1, 0, -1, -2], "transition_levels": [{"charges": "+1/0", "above_valence_band_eV": 2.19, "below_conduction_band_eV": 3.33}, {"charges": "0/-1", "above_valence_band_eV": 3.53, "below_conduction_band_eV": 1.99}, {"charges": "-1/-2", "above_valence_band_eV": 5.34, "below_conduction_band_eV": 0.17}], "formation_energy_with_fermi_level_at_valence_band_top_eV": {"+2": 1.73, "+1": 1.69, "0": 3.88, "-1": 7.42, "-2": 12.76}, "formation_energy_with_fermi_level_in_mid_gap_eV": 3.88, "growth_for_these_energies": {"favours_the_defect": "most", "chemical_potentials_from_elements_at_0_K_eV": {"Mn": -0.38, "B": -1.79}, "in_equilibrium_with": ["N₂ gas at 1000 K and 1 bar", "solid Mn₃N₂ from the Materials Project"]}, "unpaired_electrons": {"+1": 3, "0": 4, "-1": 5, "-2": 4}, "capture_of_a_carrier": {"charge_before": 1, "captures": "electron", "zero_phonon_line_eV": 3.33, "relaxation_energy_eV": 0.49, "mean_phonon_energy_meV": 132, "huang_rhys_factor": 3.8, "classical_barrier_to_nonradiative_capture_eV": 4.06, "emission_peak_if_radiative_eV": 2.83, "emission_width_at_300_K_eV": 0.6}}, "ground_state": {"method": "r²SCAN+rVV10", "program": "our DFT code", "energy_above_hull_meV_per_atom": 0, "magnetic_order": "none"}, "notes_on_the_results": {"notes": ["Aligned by the mean electrostatic potential, HSE06's valence-band top lies 0.54 eV below r²SCAN+rVV10's, and its conduction-band bottom 0.23 eV above r²SCAN+rVV10's, whose gap is 4.76 eV with the supercell's settings. Unless it is said below, a deep level stays put while those edges move, so its depth changes by that edge's shift.", "With r²SCAN+rVV10, VASP also relaxed the states that are stable or nearly so in a larger supercell, of 200 atoms whose images lie 12.5 Å apart, and corrected them likewise. That changed their energies by −0.13 eV at +2, −0.02 eV at +1, +0.02 eV at 0, +0.07 eV at −1 and +0.02 eV at −2. The results include those changes, while the structures, the relaxation that follows a capture and any other state's energy are the first cell's. Counting from the valence-band top, the first cell alone gave (+1/0) at 2.15 eV; (0/−1) at 3.48 eV; (−1/−2) at 5.40 eV.", "At a charge of +1, with three unpaired electrons and 92% of the atoms' spin on one Mn, it has 3 N at 1.78 Å, where B had 3 N at 1.44 Å, and lies 1.0 Å off the site. At a charge of 0, with four unpaired electrons and 91% of the atoms' spin on one Mn, it has 3 N at 1.81 to 1.86 Å, where B had 3 N at 1.44 Å, and lies 1.1 Å off the site. At a charge of −1, with five unpaired electrons and 91% of the atoms' spin on one Mn, it has 4 N at 1.91 to 2.21 Å, where B had 3 N at 1.44 Å, and lies 1.2 Å off the site. At a charge of −2, with four unpaired electrons and 90% of the atoms' spin on one Mn, it has 4 N at 1.95 to 2.19 Å and 1 B at 2.16 Å, where B had 3 N at 1.44 Å, and lies 1.2 Å off the site.", "At a charge of +1 the defect can capture an electron from the conduction-band bottom, which frees 3.33 eV. The atoms then move, by 1.2 amu^½ Å in mass-weighted distance, and give 0.49 eV to phonons, so the emission peaks at 2.83 eV. Of that relaxation, 0.13 eV is the correction for the cell's size, mostly for the ions' polarisation beyond it. The motion and its forces are only those within the cell. By the forces that set off that motion, the phonons' mean energy is 132 meV, and so the Huang–Rhys factor is 3.8. That makes the band 0.60 eV wide at half its height in the cold, and 0.60 eV at 300 K. The two states' parabolas cross 4.1 eV up, which is the classical barrier to capture without light. Any error in HSE06's gap passes into these energies. Stiff modes rule the phonons' mean energy, so the Huang–Rhys factor is a lower bound. This isn't the light of a transition within Mn's own d or f shells, which wasn't calculated. In our tests in GaN, this method's emission peaks were 0.15 to 0.9 eV too low.", "At a charge of −4 at least one starting structure didn't settle, or rearranged the whole cell, and is left out. Where Mn has a partly filled d or f shell, its levels are less sure, since r²SCAN misplaces such a shell. That near the conduction-band bottom, and at so high a charge, (−1/−2) may not lie in the gap at all, given the error of the correction for the cell's size.", "These numbers aren't settled, and are only for information. With the Fermi level at the valence-band top, the formation energy came out at 5.40 eV at a charge of +4.", "With the Fermi level at the valence-band top, the formation energy is 19.41 eV at a charge of −3 and 26.89 eV at −4. By these runs those charges are never stable, and in a larger cell the defect may not keep them.", "N₂ is taken as no richer than at 1000 K and 1 bar, and all else is at 0 K. The supercell's shape and volume were held, and the strain around this Mn reaches its images, so the formation energies may be too high or too low.", "The size correction reaches 1.7 eV in the first supercell, so the energy at a charge of +2 is less sure. The level (−1/−2) lies inside r²SCAN's own conduction band, and would leave the gap if it moved with that edge to HSE06's. Only the nearest neighbours are listed, so longer bonds may be left out. HSE06 often makes so wide a gap too narrow, by a few tenths of an eV or, in the widest, by over 2 eV, so levels may lie further from one edge or both than is given, and one just inside the true gap may be missed. The edges' error also passes into the formation energies of charged states, and of those with a shallow or localised carrier.", "The functionals r²SCAN+rVV10, HSE06 and DD-RSH-CAM agree that this defect can turn positive (a donor level) or negative (an acceptor level), but not on its charges: in r²SCAN+rVV10 and DD-RSH-CAM it is stable at a charge of +1, 0, −1 and −2; in HSE06 at +1, 0 and −1. A level counts here however deep it is, and needn't dope the crystal. Of the levels that can be compared, (0/−1) differs most: r²SCAN+rVV10, HSE06 and DD-RSH-CAM put it 64%, 60% and 51% of the way up their gaps, and differ by 13% of the gap. These results aren't independent: each hybrid starts from r²SCAN+rVV10's structures and spins and tries no other charge, and r²SCAN+rVV10 takes HSE06's band edges.", "Across a series of dopants on B's site in this crystal, r²SCAN+rVV10, HSE06 and DD-RSH-CAM mostly agree on the trend of the levels that all three give as values. Among 12 dopants, 66 pairs of those levels have the same charges and lie at least 5% of the gap apart in some functional, and all three put 54 of these pairs in the same order. That leaves out any level that one of them doesn't settle, on which they may agree less. On whether a dopant can turn positive, negative, both or neither anywhere in the gap, they agree for 9 of the 9 whose stable charges all three give."]}, "run_times": {"this_property": ["Our DFT code, r²SCAN single point, 2 runs (4 atoms): 3 s (324 k-points) and 7 s (1,350 k-points) on 4 vCPUs.", "Our DFT code, r²SCAN single point with band energies, 4 runs (4 atoms): from 2 s (720 k-points, bands at 4 k-points) to 4 s (324 k-points, bands at 140 k-points) on 4 vCPUs, summing to 12 s.", "Our DFT code, HSE06 single point with band energies (4 atoms, 192 k-points, bands at 6 k-points): 12 s on 16 vCPUs (AMD EPYC).", "Our DFT code, r²SCAN DFPT Γ-point phonons, permittivity and Born charges with their ground state (4 atoms, 324 k-points, further k-points of its own for the field's response): 8 s on 4 vCPUs (Intel Xeon 6975P-C).", "pydefect, finite-size charge corrections, 57 runs: 2 to 3 s each on 4 vCPUs (AMD EPYC), summing to 2.4 min.", "Its runs, timed or not, include those on the perfect crystal, and any on an element, but not those behind its hull of competing phases."]}}